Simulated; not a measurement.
{"formula": "Ag2PtF6", "space_group": "R-3", "property": "relaxed structure and formation energy", "method": {"name": "r²SCAN+rVV10", "program": "our DFT code", "known_error": "On layered crystals in our tests, it missed measured formation enthalpies by 0.08 eV per atom and volumes by 1.9% on average; but in 131 F-rich crystals, r²SCAN+rVV10, mostly without a U, made every volume smaller than the measured one, by 6% on average. Its competing phases and elements may have used any of our builds. Put on one zero, their energies agreed within 0.13 meV per atom in nine of ten, but about one magnetic run in fifty ended in another state."}, "notes": ["The values with spin–orbit coupling rest on a further run, with no atom moved. All the others leave it out. In our tests on six compounds, our DFT code and VASP differed by 0.01 eV per atom on average in the coupling's effect on the formation energy.", "The hull is built from a list of measured and predicted phases of these elements, in the same method. Most of those were relaxed by a learned potential and then loosely by DFT, which in a few left the potential's cell as it was.", "In our tests the cohesive energies of 22 transition metals missed by 0.4 eV per atom on average, and a compound carries its elements' errors in proportion.", "The formation energy is relative to fcc Ag, fcc Pt and F₂ molecules.", "r²SCAN+rVV10 puts Cu's and Ag's filled d levels too high, so such a compound's gap is typically 1 to 2 eV too narrow, and can close."], "caution": "Some of these results are doubtful; see the notes after them.", "values": {"formation_energy_eV_per_atom": -1.446, "energy_above_hull_meV_per_atom": 0, "cohesive_energy_eV_per_atom": 3.42, "band_gap_eV": 2.57, "gap_is_direct": false, "least_direct_gap_eV": 2.62, "density_g_per_cm3": 7.15, "volume_Å3_per_atom": 13.55, "magnetic_order": "none", "formation_energy_with_spin_orbit_eV_per_atom": -1.458, "band_gap_with_spin_orbit_eV": 2.56, "least_direct_gap_with_spin_orbit_eV": 2.62, "dimensions_of_bonding": 2, "is_polar": false, "nearest_neighbours_Å": {"Pt–F": 1.95, "Ag–F": 2.45}, "neighbours": {"Ag": "9 F (3 at 2.45, 3 at 2.56 and 3 at 2.86 Å)", "Pt": "6 F at 1.95 Å [PtF₆ octahedron, angles 85 to 95°]", "F": "1 Pt at 1.95 Å and 3 Ag (1 at 2.45, 1 at 2.56 and 1 at 2.86 Å)"}, "shortest_distances_of_other_pairs_Å": {"Ag–Pt": 3.34, "Ag–Ag": 3.63}, "lowest_mixture_of_other_formulas": [{"formula": "AgPtF5", "space_group": "C2/c", "share_of_atoms": 0.518, "formation_energy_eV_per_atom": -1.449, "structure_is_by_analogy": true}, {"formula": "Ag6PtF12", "space_group": "R-3", "share_of_atoms": 0.469, "formation_energy_eV_per_atom": -1.356, "structure_is_from": "Alexandria"}, {"formula": "Pt", "share_of_atoms": 0.012}], "energy_above_that_mixture_meV_per_atom": -58}, "structure": {"cell": {"a": 6.052, "c": 11.534}, "sites": [["Ag", "6c", 0, 0, 0.2899], ["Pt", "3a", 0, 0, 0], ["F", "18f", 0.0412, 0.2926, 0.0879]], "relaxed_in": "r²SCAN+rVV10", "before_relaxation": {"source": "a calculated one, made by putting other elements into a structure from the Materials Project or the Crystallography Open Database and relaxing it with the learned potential PET-OMat", "space_group": "R-3", "cell": {"a": 6.095, "c": 14.971}, "sites": [["Ag", "6c", 0, 0, 0.2321], ["Pt", "3a", 0, 0, 0], ["F", "18f", 0.0133, 0.2673, 0.0784]]}}, "notes_on_the_results": {"notes": ["DFT reaches this structure both by itself and after a learned potential has taken the relaxation's first steps. No distortion of lower symmetry was looked for, except any that an order of spins or orbitals brings, so the crystal may be unstable against one.", "The crystal's relaxation moved far from the starting structure.", "Through its 9 F, Ag shares a face with 1 Pt, edges with 6 Ag and 3 Pt, and corners with 6 Ag. Through its 6 F, Pt shares faces with 2 Ag, and edges with 6 Ag.", "The strongest bonds, judged by their lengths, form layers, and the shortest contact between those is F–F at 2.75 Å.", "Another structure of this formula, one from OQMD in space group P4_2/mnm, lies 5 meV per atom above the crystal, which counts as a tie, and its volume is about 13% larger.", "No moments survive from a start with parallel spins.", "The band gap is indirect, from a point near k = (0.04, 0.5, 0.17) to the zone-boundary point k = (0, 0.5, 1). The least direct gap lies at the zone-boundary point k = (0, 0.5, 1). Here k is in the reciprocal axes of the conventional cell."]}, "run_times": {"relaxation_and_ground_state": ["Our DFT code, r²SCAN+rVV10 single point, 3 runs (9 atoms): from 7 s (50 k-points) to 11 s (4×4×4 k-mesh, spin-polarised) on 4 vCPUs (AMD EPYC), summing to 27 s.", "Our DFT code, r²SCAN+rVV10 relaxation, 4 runs (9 atoms): from 8 s (80 k-points, 2 steps) to 15 s (80 k-points, 10 steps) on 4 vCPUs (AMD EPYC), summing to 46 s.", "Our DFT code, r²SCAN+rVV10 relaxation (9 atoms, 7×7×7 k-mesh, 2 steps): 7 s on 16 vCPUs (AMD EPYC).", "Our DFT code, r²SCAN+rVV10 single point with band energies, 2 runs (9 atoms, 80 k-points): 6 s (bands at 22 k-points) and 11 s (bands at 92 k-points) on 4 vCPUs (AMD EPYC).", "Our DFT code, r²SCAN+rVV10+SOC single point with band energies (9 atoms, 50 k-points, bands at 10 k-points): 7 s on 16 vCPUs (AMD EPYC).", "Together these used 9.7 vCPU-minutes."]}}